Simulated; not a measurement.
{"formula": "MnOF2", "space_group": "P-1", "property": "band gap", "method": {"name": "HSE06, without phonons or spin–orbit coupling", "program": "dft", "known_error": "In our tests on 44 magnetic insulators of 3d metals, HSE06 missed the measured gap, mostly an edge of absorption, by 0.7 eV on average, and was usually too wide."}, "notes": ["Those differ slightly, which adds to the error of any difference between the runs, and can by itself fail a check.", "Whether the gap is direct is judged in the zone of the magnetic cell, which is twice as large as the crystal's primitive cell and folds its bands.", "Excitations within a partly filled d shell can absorb light far below this gap.", "The remaining notes are on the crystal's structure and ground state.", "The crystal's structure is within 0.1 Å of space group C2/m.", "r²SCAN+U+rVV10 can choose the wrong magnetic order, or give one to a crystal that really has none."], "caution": "The crystal's structure or ground state is in some doubt; see the notes after the results.", "structure": {"cell": {"a": 3.316, "b": 5.737, "c": 6.996, "alpha": 105.88, "beta": 103.65, "gamma": 89.97}, "sites": [["Mn", "2i", 0.2625, 0.2578, 0.5225], ["O", "2i", 0.5172, 0.6083, 0.0392], ["F", "2i", -0.1745, 0.4817, 0.6502], ["F", "2i", 0.3166, 0.9489, 0.6357]], "relaxed_in": "r²SCAN+U+rVV10 (U = 1.7 eV on Mn)", "starting_structure": "a calculated one from the Alexandria database"}, "values": {"band_gap_eV": 3.7, "gap_type": "indirect, but nearly direct", "least_direct_gap_eV": 3.72, "sizes_of_the_largest_moments_within_atomic_spheres_μB": {"Mn": 4.28, "O": 0.56}}, "ground_state": {"method": "r²SCAN+U+rVV10", "program": "dft", "energy_above_hull_meV_per_atom": 165, "band_gap_eV": 2.18, "magnetic_order": "antiferromagnetic", "kind_of_order_is_decided_in_this_method": false}, "notes_on_the_results": {"notes": ["The remaining notes are on the crystal's structure and ground state.", "The crystal's relaxation moved far from the starting structure.", "Started from a learned potential's guess instead, DFT relaxes the crystal into another form, with space group C2/m and 12.49 Å³ per atom, which is 37 meV per atom lower, and which the energy above the hull doesn't count.", "Another structure of this formula, one from the Materials Project in space group P2_1/c, lies 27 meV per atom below the crystal.", "The crystal holds O₂ or O₃ units that are hardly reduced. They gain from oxygen's fitted energy without having reacted, so it looks more stable than it is.", "The magnetic order is undecided, since the lowest states are too close to rank with confidence.", "The gap depends on the order: in r²SCAN+U+rVV10 and on the same k-points, another state, with a net moment of 4.0 μB per formula unit, has a gap that is 0.39 eV narrower."]}, "run_times": {"this_property": ["HSE06 single point with band energies (16 atoms, 36 k-points, bands at 7 k-points, spin-polarised): 39 s on 16 vCPUs (Intel Xeon).", "PBEsol+U single point (16 atoms, 12 k-points, spin-polarised): 9 s on 4 vCPUs (Intel Xeon).", "PBEsol+U single point (16 atoms, 12 k-points, spin-polarised): 9 s on 16 vCPUs (Intel Xeon).", "HSE06 single point with band energies, 2 runs (16 atoms, 36 k-points, bands at 7 k-points, spin-polarised): 5.5 to 8.0 min each on 16 vCPUs (Intel Xeon).", "PBEsol+U search for the lowest filling of the orbitals (16 atoms, 12 k-points, spin-polarised, light settings): 10 s on 4 vCPUs (Intel Xeon).", "Together these used 3.8 vCPU-hours."]}}